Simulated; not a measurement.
{"formula": "La3NbO7", "space_group": "Pnma", "property": "spin–orbit splittings at the band edges", "method": {"name": "r²SCAN with spin–orbit coupling", "program": "dft", "known_error": "In our tests on 11 semiconductors with no atom heavier than tellurium, r²SCAN's split-off energies were typically 5% under the measured ones (in Carrier and Wei, arXiv:cond-mat/0403409), while its gaps are usually too narrow, and its spin splittings have had only one test against measurement (Sakano et al., arXiv:1205.3005)."}, "notes": ["The bands, and so the gap, were made self-consistent with spin–orbit coupling, with no atom moved.", "The crystal has an inversion, which with time reversal keeps every level twofold, so no band's spins are split.", "The remaining notes are on the crystal's structure and ground state.", "In a wide-gap oxide of Ti, V, Nb, Ta, Mo or W, the gap in r²SCAN is typically 0 to 15% below the measured edge of absorption, by our tests."], "values": {"r²SCAN_gap_without_the_coupling_eV": 3.46, "r²SCAN_gap_with_the_coupling_eV": 3.45, "valence_top_at": "Γ", "conduction_bottom_at": "Γ", "valence_spin_splitting_meV": 0, "valence_spin_splitting_coefficient_α_eV_Å": 0, "conduction_spin_splitting_meV": 0, "conduction_spin_splitting_coefficient_α_eV_Å": 0}, "measured": ["Measured on La3NbO7 (phase not stated): band gap 3.9 eV (powder)."], "structure": {"cell": {"a": 7.763, "b": 11.172, "c": 7.681}, "sites": [["La", "4c", 0.0077, 0.25, 0.2191], ["La", "8d", 0.2491, 0.524, 0.0488], ["Nb", "4c", 0.506, 0.25, 0.752], ["O", "4c", 0.246, 0.25, 0.6804], ["O", "8d", 0.0332, 0.1291, 0.9472], ["O", "8d", 0.0399, 0.6189, 0.4108], ["O", "8d", 0.2534, 0.1187, 0.2745]], "relaxed_in": "r²SCAN", "starting_structure": "a measured one from the Crystallography Open Database"}, "ground_state": {"method": "r²SCAN", "program": "dft", "energy_above_hull_meV_per_atom": 0, "magnetic_order": "none"}, "notes_on_the_results": {"notes": ["Without the coupling, neither edge is a threefold level that lies clear of the other bands, so no split-off energy is given."]}, "run_times": {"this_property": ["r²SCAN+SOC single point with band energies (44 atoms, 18 k-points, with a search for the band edges over many further k-points): 66 s on 16 vCPUs (AMD EPYC)."]}}